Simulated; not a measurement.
{"formula": "Sn5Se4S", "space_group": "I4/mmm", "property": "band gap", "method": {"name": "HSE06, without phonons or spin–orbit coupling, but for the values that name the coupling", "program": "dft", "known_error": "In our tests HSE06 closed several narrow gaps, of up to 0.3 eV, and an optical one of 0.75 eV. A zero can also be false where the real crystal has a lower symmetry."}, "notes": ["The calculation keeps the crystal's symmetry, so it could miss a gap that needs orbitals or charges to order, or atoms to pair.", "The change that spin–orbit coupling makes to the gap is from HSE06 made self-consistent with it.", "A gap that the coupling opens usually lies between inverted bands.", "The remaining notes are on the crystal's structure and ground state.", "The ground state's two gaps alone don't show whether spin–orbit coupling has inverted the bands."], "caution": "The crystal's structure or ground state is in some doubt; see the notes after the results.", "structure": {"cell": {"a": 4.206, "c": 29.715}, "sites": [["Sn", "2a", 0, 0, 0], ["Sn", "4e", 0, 0, 0.2003], ["Sn", "4e", 0, 0, 0.4028], ["Se", "4e", 0, 0, 0.0994], ["Se", "4e", 0, 0, 0.3006], ["S", "2b", 0, 0, 0.5]], "relaxed_in": "r²SCAN+rVV10", "starting_structure": "a calculated one from the Alexandria database"}, "values": {"band_gap_eV": 0.0, "band_gap_with_spin_orbit_eV": 0.18}, "ground_state": {"method": "r²SCAN+rVV10", "program": "dft", "energy_above_hull_meV_per_atom": 58, "band_gap_eV": 0.0, "band_gap_with_spin_orbit_eV": 0.15, "magnetic_order": "none"}, "notes_on_the_results": {"notes": ["The bands touch, cross or nearly do, so any gap is under 0.05 eV.", "The band edges aren't followed once the gap has closed, so how far the bands overlap or have crossed is unknown.", "The remaining notes are on the crystal's structure and ground state.", "The ground state's bands, in r²SCAN+rVV10, touch or overlap only slightly, and that functional can close a real gap."]}, "run_times": {"this_property": ["HSE06 single point with band energies, 4 runs (10 atoms, 81 k-points): from 34 s (bands at 17 k-points) to 55 s (bands at 5 k-points) on 16 vCPUs, summing to 2.8 min.", "HSE06+SOC single point with band energies, 6 runs (10 atoms, 81 k-points): from 3.1 min (bands at 3 k-points) to 3.9 min (bands at 17 k-points) on 32 vCPUs (AMD EPYC), summing to 20 min.", "Together these used 12 vCPU-hours."]}}